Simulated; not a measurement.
{"formula": "BaInGa", "space_group": "P4/nmm", "property": "orbital make-up of the electronic states", "method": {"name": "r²SCAN, with Löwdin's projections of the states", "program": "our DFT code", "known_error": "In our tests on 61 crystals, our DFT code and VASP agreed within 0.05 eV on a centre and 1 point on a share nine times in ten, but another choice of orbitals often changes a share by 10 to 60% of itself, and typically moves a centre by 0.1 eV, or by 0.3 for an early metal's d and 0.7 for a metal's p."}, "notes": ["Our DFT code projects the states on free atoms' orbitals, made orthogonal by Löwdin's method, and our own script averages over energy, so counts and shares are approximate.", "A shell's centre is the mean energy of the middle 80% of its filled states, over all its element's atoms, and its marks are the means around their 10% and 90% points. Its count includes its share of the bonds, so a formally empty shell has one too.", "Energies are from the Fermi level, and states are counted down to −17 eV. A shell may have gaps between its marks, so its centre is a mean and needn't be a level. Weight in a distant band can pull a mark far out, and the centre too.", "Densities of states are of both spins, and are converged to about 5%, except beside narrow peaks and in dips. Those at the Fermi level are averaged over about 0.1 eV, so beside a steep edge they take in its tail.", "The rest of the states lies in shells that aren't named, such as most elements' outer s, or in no orbital, as between the atoms. Most metals' empty p shells aren't projected on, so their neighbours' counts and shares take in part of that weight.", "The empty d shell of Ba is projected on for the shares, and not for the counts.", "The d shell of Ba is wide enough to take in part of the neighbours' states, so its weight at the Fermi level can be too high.", "These states are calculated without spin–orbit coupling, which would split Ba 5p and In 5p."], "caution": "The crystal's structure or ground state is in some doubt; see the notes after the results.", "values": {"filled_shells": {"Ba 5p": {"electrons_per_atom": 5.9, "centre_eV": -14.26, "lower_mark_eV": -14.5, "upper_mark_eV": -14.0}, "In 5s": {"electrons_per_atom": 1.2, "centre_eV": -5.52, "lower_mark_eV": -8.6, "upper_mark_eV": -2.5}, "In 5p": {"electrons_per_atom": 2.1, "centre_eV": -3.25, "lower_mark_eV": -8.6, "upper_mark_eV": -0.8}, "Ga 4s": {"electrons_per_atom": 1.4, "centre_eV": -5.7, "lower_mark_eV": -8.2, "upper_mark_eV": -2.8}, "Ga 4p": {"electrons_per_atom": 2.6, "centre_eV": -2.08, "lower_mark_eV": -6.8, "upper_mark_eV": -0.6}}, "states_at_the_fermi_level_per_eV_per_atom": 0.15, "mean_states_per_eV_per_atom_in_ranges_from_the_fermi_level": {"−1.5 to 0 eV": 0.51, "−0.3 to 0 eV": 0.18, "0 to 0.3 eV": 0.19, "0 to 1.5 eV": 0.59}, "shares_at_the_fermi_level_percent": {"Ga 4p": 33, "Ba 5d": 30, "In 5p": 22, "In 5s": 8, "Ga 4s": 2, "the rest": 5}, "states_at_the_fermi_level_per_eV_per_atom_of_its_element": {"Ba 5d": 0.13, "In 5s": 0.033, "In 5p": 0.096, "Ga 4s": 0.009, "Ga 4p": 0.15}}, "structure": {"origin_choice": 2, "cell": {"a": 4.749, "c": 8.186}, "sites": [["Ba", "2c", 0.25, 0.25, 0.3234], ["In", "2a", 0.75, 0.25, 0], ["Ga", "2c", 0.25, 0.25, 0.7868]], "relaxed_in": "r²SCAN", "starting_structure": "a calculated one from the Alexandria database"}, "ground_state": {"method": "r²SCAN", "program": "our DFT code", "energy_above_hull_meV_per_atom": 76, "magnetic_order": "none"}, "notes_on_the_results": {"notes": ["Within 1.5 eV of the Fermi level the density of states, per eV and atom and averaged over about 0.1 eV, is highest (1.40) at +0.65 eV. It stays above half of that from +0.48 to +0.83 eV. Within 1.5 eV of the Fermi level it is lowest (0.12) at −0.05 eV.", "The remaining notes are on the crystal's structure and ground state.", "Another structure of this formula, one from the Materials Project in space group C2/m, lies 42 meV per atom below the crystal."]}, "run_times": {"this_property": ["Our DFT code, r²SCAN single point with density of states, 2 runs (6 atoms, 320 k-points, 1,568-point k-mesh for the density of states): 61 to 64 s each on 4 vCPUs (Intel Xeon).", "Of these, the runs added for the analysis of the shells (methods run: r²SCAN) used 4.3 vCPU-minutes.", "Of these, the runs added for the analysis of the Fermi level (methods run: r²SCAN) used 4.1 vCPU-minutes.", "A calculation may also rest on runs that weren't added for it."]}}